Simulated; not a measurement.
{"formula": "Sr2CaUO6", "space_group": "P2_1/c", "property": "electric field gradients and quadrupole couplings", "method": {"name": "r²SCAN", "program": "dft", "known_error": "In our tests on 74 crystals, 83 quadrupole couplings of various elements lay typically 10% from the measured ones, and within 25% four times in five, though small ones can be far off."}, "notes": ["The gradients are for atoms at rest. Vzz is the tensor's principal value of largest size. A coupling is the size of eQVzz/h, for the isotope's tabulated quadrupole moment Q (Stone, IAEA, INDC(NDS)-0833, 2021). A site's number counts its element's sites in the structure's order. The gradients are calculated with harder PAW data than usual, which can change the gradients at elements other than U by about a tenth.", "Spin–orbit coupling is left out, which can move the gradients at and beside U. In our tests it moved some heavy elements' by next to nothing, and Bi's in Bi₂Se₃ by over half.", "The remaining notes are on the crystal's structure and ground state.", "Where empty 5f levels set the gap, that in r²SCAN can be far narrower than a hybrid functional's, and we haven't tested it against measurement.", "With spin–orbit coupling a gap in r²SCAN is usually too narrow, so it needn't be nearer the real one than the gap without."], "caution": "Some of these results are doubtful; see the notes after them.", "values": {"sites": {"Sr": {"Vzz_1e21_V_per_m2": -5.26, "asymmetry": 0.43, "isotope": "87Sr", "quadrupole_coupling_size_MHz": 38.8, "highest_NQR_line_MHz": 6.37}, "Ca": {"Vzz_1e21_V_per_m2": 0.75, "asymmetry": 0.87, "isotope": "43Ca", "quadrupole_coupling_size_MHz": 0.741, "highest_NQR_line_MHz": 0.146}, "U": {"Vzz_1e21_V_per_m2": 11.1, "asymmetry": 0.49, "Vzz_axis": "at 45° to its shortest bond (to O)"}, "O1": {"Vzz_1e21_V_per_m2": -1.08, "asymmetry": 0.39, "isotope": "17O", "quadrupole_coupling_size_MHz": 0.669, "highest_NQR_line_MHz": 0.195}, "O2": {"Vzz_1e21_V_per_m2": -1.15, "asymmetry": 0.23, "isotope": "17O", "quadrupole_coupling_size_MHz": 0.714, "highest_NQR_line_MHz": 0.212}, "O3": {"Vzz_1e21_V_per_m2": 0.74, "asymmetry": 0.67, "isotope": "17O", "quadrupole_coupling_size_MHz": 0.46, "highest_NQR_line_MHz": 0.129}}}, "structure": {"cell": {"a": 5.929, "b": 6.087, "c": 10.301, "beta": 124.89}, "sites": [["Sr", "4e", 0.2343, 0.0482, 0.7475], ["Ca", "2a", 0, 0, 0], ["U", "2d", 0.5, 0, 0.5], ["O", "4e", 0.1678, 0.1888, 0.4509], ["O", "4e", 0.2523, 0.72, 0.4393], ["O", "4e", 0.3688, 0.0425, 0.2655]], "relaxed_in": "r²SCAN", "starting_structure": "a calculated one from the Materials Project"}, "ground_state": {"method": "r²SCAN", "program": "dft", "energy_above_hull_meV_per_atom": 0, "magnetic_order": "none"}, "notes_on_the_results": {"notes": ["Where the asymmetry is near 1, Vzz's sign and axis say little."]}, "run_times": {"this_property": ["r²SCAN single point with electric field gradients (20 atoms, 126 k-points, 800 eV cutoff): 24 s on 16 vCPUs (AMD EPYC)."]}}